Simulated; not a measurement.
{"formula": "Y3Co3Ni", "space_group": "Cmcm", "property": "Bader charges", "method": {"name": "r²SCAN, with Bader's analysis of the density", "program": "our DFT code", "known_error": "In our tests on over 100 crystals, our DFT code's and VASP's mean charges of an element differed by 0.01 e in the median, and by about 0.3 e at most, in perchlorates, where our DFT code's match a calculation with all the electrons."}, "notes": ["Sites are numbered by element in the order of the structure's list, and are given only where an element's atoms differ by 0.05 e or more.", "A Bader charge is not an oxidation state: in a salt it's usually smaller, and in an alloy it also counts how the atoms share the space.", "Our own script averages the atoms' charges, and gives any maximum of the density on a bond between two like atoms of a non-metal or metalloid to those atoms.", "Electrons between the atoms, as in an electride, count as an atom's unless the density has a maximum there.", "The remaining notes are on the crystal's structure and ground state.", "r²SCAN puts the magnetic metals Cr, Fe and Co too low in energy beside many of their compounds, so one that has been made can seem unstable, most of all where that element is among its competing phases.", "r²SCAN can give a metal moments that are too large, or that the real one lacks, and can choose the wrong order."], "structure": {"cell": {"a": 4.267, "b": 9.96, "c": 12.185}, "sites": [["Y", "4c", 0, 0.02, 0.25], ["Y", "8f", 0, 0.2698, 0.604], ["Co", "4c", 0, 0.3265, 0.25], ["Co", "8f", 0, 0.4379, 0.0849], ["Ni", "4a", 0, 0, 0]], "relaxed_in": "r²SCAN", "starting_structure": "a calculated one from the Alexandria database"}, "values": {"mean_charges_e": {"Y": 1.46, "Co": -1.17, "Ni": -0.88}, "charges_of_unlike_sites_e": {"Co1": -1.59, "Co2": -0.95}, "mean_basin_volumes_Å3": {"Y": 16.7, "Co": 20.1, "Ni": 19.1}}, "ground_state": {"method": "r²SCAN", "program": "our DFT code", "energy_above_hull_meV_per_atom": 66, "magnetic_order": "antiferromagnetic"}, "run_times": {"this_property": ["Our DFT code, r²SCAN single point with Bader charges (28 atoms, 216 k-points, spin-polarised): 4.8 min on 16 vCPUs (AMD EPYC)."]}}